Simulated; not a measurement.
{"formula": "ZnInGaO4", "space_group": "R3m", "property": "point defect", "of": {"defect": "Ba on Zn's site"}, "method": {"name": "DD-RSH-CAM supercell at one k-point, with the atoms relaxed from where r²SCAN left them after a search in PBEsol, and corrected for its size, with r²SCAN's changes of energy in a larger supercell of 175 atoms", "program": "VASP 6.6.1, with our DFT code for the band gap and the permittivities, and pydefect 0.10.1 for the correction", "known_error": "This sort of defect wasn't checked systematically, but donors' levels deeper than 0.1 eV were 0.4 eV from measured ones on average, and anion vacancies' 0.2 eV; those tests had no larger supercell and no relaxation in the hybrid. This method failed a later check on impurities of many sorts, though it would have passed without the cases in Ge. It missed 6 of 24 measured levels, and we allowed at most a fifth. With each missed one put at a band edge, it was off by 19% of the gap on average, and a guess of mid-gap by 28%. That leaves out 82 more, which it hadn't settled or hadn't been run for. Of the 17 in hosts other than Ge it missed 3, and was off by 14%, against that guess's 25%."}, "notes": ["Charges from +2 to −2 were calculated, in a supercell of 63 atoms whose images lie 9.9 Å apart. There, at one mean-value k-point, away from Γ, VASP relaxed 22 defect structures with PBEsol, and then, with r²SCAN, the best at each charge that the defect held. A relaxation stops, often at its first step in the second functional, once it is predicted to gain under 4 meV more in the first or 8 meV in the second, and that gain is counted. One that runs out of steps may have up to 50 meV left. The size correction (after Kumagai and Oba) uses a static permittivity of 9.4 to 13.0 by axis.", "An electron that might trap itself beside it wasn't sought. Only the nearest neighbours are listed, so longer bonds may be left out.", "In our tests on nine oxides of Zn, Cd or main-group metals, DD-RSH-CAM's gap was always wider than the measured one, by 0.7 eV on average. So this gap may be too wide, and levels may lie nearer one edge or both than is given.", "The remaining notes are on the crystal's structure and ground state.", "The gap of an oxide of Zn, Cd, In or tetravalent Sn in r²SCAN is often half the real one."], "caution": "Some of these results are doubtful; see the notes after them.", "structure": {"cell": {"a": 3.311, "c": 25.764}, "sites": [["Zn", "3a", 0, 0, 0], ["In", "3a", 0, 0, 0.2157], ["Ga", "3a", 0, 0, 0.4316], ["O", "3a", 0, 0, 0.0977], ["O", "3a", 0, 0, 0.3553], ["O", "3a", 0, 0, 0.5074], ["O", "3a", 0, 0, 0.9235]], "relaxed_in": "r²SCAN", "starting_structure": "a calculated one from the Materials Project"}, "values": {"host_band_gap_eV": 4.47, "stable_charges": null, "transition_levels": [{"charges": "+1/0", "above_valence_band_eV": null, "below_conduction_band_eV": null}]}, "ground_state": {"method": "r²SCAN", "program": "our DFT code", "energy_above_hull_meV_per_atom": 22, "magnetic_order": "none"}, "notes_on_the_results": {"notes": ["VASP then relaxed the perfect cell and four of the defect's structures in DD-RSH-CAM, on the same lattice. The perfect cell's atoms moved by up to 0.02 Å, which gained 0.05 eV, and the defect's structures were given the same moves beforehand. The valence-band top is the perfect cell's highest level, moved by r²SCAN's step from its k-point to the true top. The gap of 4.47 eV is DD-RSH-CAM's by our DFT code on r²SCAN's structure, plus the 0.05 eV by which relaxing widened it at the cell's k-point. DD-RSH-CAM's share of exact exchange falls from 100% at short range to 24% at long range, which is the inverse of the crystal's electronic permittivity, and is half way between at 0.3 Å.", "The study in r²SCAN has these doubts. A hole traps itself beside it by 0.38 eV, and in the perfect crystal by perhaps 0.25 eV, so the defect hardly binds it, and the energy and levels at a charge of +1 aren't counted. The hybrid started only from its structures, so a level beside a charge of +1 isn't settled here either.", "With r²SCAN, VASP also relaxed the states that are stable or nearly so in a larger supercell, of 175 atoms whose images lie 12.8 Å apart, and corrected them likewise. That changed their energies by −0.21 eV at +1 and −0.29 eV at 0. DD-RSH-CAM wasn't run in that cell, and its energies at those charges are given the same changes.", "As the Fermi level rises through the gap, the defect's charge seems to go from +1 to 0. (+1/0) isn't settled, and came out 1.56 eV above the valence-band top and 2.91 eV below the conduction-band bottom. No negative state was found to be stable in the gap.", "Counting from the valence-band top, the study from r²SCAN's energies, in HSE06's gap of 3.0 eV, has (+1/0) at 0.38 eV. That puts (+1/0) 2.63 eV below HSE06's conduction-band bottom. That study's energy at a charge of +1 isn't plain r²SCAN's, whose self-interaction tends to spread a carrier. The trapped hole's energy is taken from its orbital, as calculated in the same structure without that carrier. Not all of that study's levels are settled.", "At a charge of 0, it has 5 O at 2.33 to 2.68 Å, where Zn had 5 O at 1.99 to 2.52 Å. At a charge of +1, with one unpaired electron and 83% of the atoms' spin on one O, it has 5 O at 2.36 to 2.65 Å, where Zn had 5 O at 1.99 to 2.52 Å, and lies 0.3 Å off the site.", "At a charge of +2 it can rearrange, but the best such structure that was found misses being stable by 0.02 eV where it comes nearest: it has 5 O at 2.38 to 2.89 Å, where Zn had 4 O at 2.00 Å, and lies 1.0 Å off the site, and one O atom has moved 1.5 Å off its site, and two O have formed a bond of 1.46 Å.", "The defect's own relaxation in DD-RSH-CAM gained 0.12 eV at +2, 0.43 eV at +1 and 0.11 eV at 0. With self-interaction taken out, the study in r²SCAN traps a hole 0.38 eV from the valence-band top, at a charge of +1. Methods can differ by half an eV or more on such a carrier, even on one structure.", "The following capture's numbers are only for information, and aren't settled, since its level isn't. At a charge of +1 the defect can capture an electron from the conduction-band bottom, which frees 2.91 eV. The atoms then move, by 5.4 amu^½ Å in mass-weighted distance, and give 1.44 eV to phonons, so the emission peaks at 1.48 eV. Of that relaxation, 0.30 eV is the correction for the cell's size, mostly for the ions' polarisation beyond it. The motion and its forces are only those within the cell. By the forces that set off that motion, the phonons' mean energy is 41 meV, and so the Huang–Rhys factor is 35. That makes the band 0.57 eV wide at half its height in the cold, and 0.70 eV at 300 K. The two states' parabolas cross 0.38 eV up, which is the classical barrier to capture without light. Any error in DD-RSH-CAM's gap passes into these energies.", "This defect has settled charges or levels only in r²SCAN, so no other functional confirms them.", "Across a series of dopants on Zn's site in this crystal, r²SCAN, HSE06 and DD-RSH-CAM mostly agree on the trend of the levels that all three give as values. Among 15 dopants, 74 pairs of those levels have the same charges and lie at least 5% of the gap apart in some functional, and all three put 62 of these pairs in the same order. That leaves out any level that one of them doesn't settle, on which they may agree less. On whether a dopant can turn positive, negative, both or neither anywhere in the gap, they agree for 13 of the 15 whose stable charges all three give."]}, "run_times": {"this_property": ["Our DFT code, r²SCAN DFPT permittivity and Born charges with their ground state (7 atoms, 256 k-points, further k-points of its own for the field's response): 12 s on 16 vCPUs (AMD EPYC).", "Our DFT code, RPA@r²SCAN dielectric matrix at one q-point with its ground state (7 atoms, 16 k-points, 732 empty bands, 150 eV screening cutoff): 9 s on 4 vCPUs (AMD EPYC).", "Our DFT code, DD-RSH-CAM single point (7 atoms, 121 k-points): 15 s on 16 vCPUs (AMD EPYC).", "Our DFT code, DD-RSH-CAM's screened stand-in single point with band energies (7 atoms, 121 k-points, bands at 3 k-points): 36 s on 16 vCPUs (AMD EPYC).", "Our DFT code, r²SCAN single point (7 atoms, 121 k-points): 4 s on 4 vCPUs (AMD EPYC).", "Our DFT code, HSE06 single point with band energies (7 atoms, 121 k-points, bands at 3 k-points): 31 s on 16 vCPUs (AMD EPYC).", "Our DFT code, r²SCAN single point with band energies (7 atoms, 432 k-points, bands at 4 k-points): 5 s on 4 vCPUs (AMD EPYC).", "Our DFT code, r²SCAN DFPT Γ-point phonons, permittivity and Born charges with their ground state (7 atoms, 256 k-points, further k-points of its own for the field's response): 15 s on 16 vCPUs (AMD EPYC).", "pydefect, finite-size charge corrections, 30 runs: 1 to 4 s each on 4 vCPUs, summing to 72 s.", "Its runs, timed or not, include those on the perfect crystal, and the semilocal search for the defect's structures."]}}